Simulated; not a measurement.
{"formula": "Ra2IBrF2", "space_group": "P4mm", "property": "refractive index and optical absorption", "method": {"name": "r²SCAN+rVV10 by independent particles, moved to HSE06's gap, without excitons, local fields, phonons or spin–orbit coupling", "program": "dft", "known_error": "In our tests on 54 crystals with direct gaps over 1.2 eV, it missed the refractive index measured below the gap by 3% on average, while Abbe numbers were about a quarter too high, and absorption near the edge was often only half the measured."}, "notes": ["If p, d or f levels of I form a band edge, spin–orbit coupling mixes them, which can brighten a weak or forbidden transition, though not one that parity forbids, and can shrink the spread between polarisations.", "The onsets rest on HSE06's gap, which is too narrow in such halides, and leave out excitons, which lower a real edge and so take back part of that error. In our tests on five, that gap lay from 1.5 eV under the measured edge of absorption to 0.3 above it.", "The remaining notes are on the crystal's structure and ground state.", "Nearly all the compounds of Ra from which the hull is built are copies of like elements' compounds, so a missing competing phase is likelier than usual.", "The gap of a halide in r²SCAN+rVV10 is typically 25 to 35% too narrow, by our tests.", "With spin–orbit coupling a gap in r²SCAN+rVV10 is usually too narrow, so it needn't be nearer the real one than the gap without."], "caution": "Some of these results are doubtful; see the notes after them.", "structure": {"cell": {"a": 4.715, "c": 7.822}, "sites": [["Ra", "1a", 0, 0, 0], ["Ra", "1b", 0.5, 0.5, 0.3593], ["I", "1a", 0, 0, 0.5402], ["Br", "1b", 0.5, 0.5, 0.852], ["F", "2c", 0.5, 0, 0.183]], "relaxed_in": "r²SCAN+rVV10", "starting_structure": "a guess, made by putting other elements into another crystal's structure, with its cell estimated from like compounds, by learned potentials and a fit to DFT's volumes"}, "values": {"refractive_index_at_long_wavelengths": 1.83, "electronic_permittivity": 3.34, "refractive_index_at_589_nm": 1.86, "refractive_index_at_589_nm_by_polarisation": {"across c": 1.86, "along c": 1.85}, "birefringence_at_long_wavelengths": 0.012, "birefringence_at_589_nm": 0.013, "abbe_number": 38, "onset_of_direct_absorption_at_1_per_μm_eV": 5.81, "onset_above_band_gap_eV": 0.17, "onset_of_direct_absorption_at_10_per_μm_eV": 6.47, "direct_absorption_at_589_nm_per_μm": 0, "efficiency_of_an_ideal_solar_cell_0.5_μm_thick_by_direct_absorption_percent": 0.0}, "ground_state": {"method": "r²SCAN+rVV10", "program": "dft", "energy_above_hull_meV_per_atom": 11, "magnetic_order": "none"}, "notes_on_the_results": {"notes": ["Every transition is moved up by 0.62 eV, which makes the least direct gap 5.63 eV, as in HSE06. That is also its band gap.", "The transition across r²SCAN+rVV10's least direct gap, at Γ, is weak: its Kane energy 2|p|²/m is 0.75 eV, as a mean over polarisations (1.1 across c and 0.00 along c). That is summed over the 2 transitions within about 0.03 eV of the lowest. The first transition at that point whose mean Kane energy is 1 eV or more lies 0.17 eV higher.", "Some polarisation reaches 1 per μm at 5.78 eV, and at 5.94 eV all of them do, a spread of 0.17 eV. By axis, it is first reached at 5.78 eV across c and 5.94 eV along c.", "Up to 13 eV, the mean ε₂, smoothed by 0.1 eV, has a peak of 7.7 at 7.8 eV.", "Spin–orbit coupling, which is left out, narrows the least direct gap by 0.37 eV, and may move the onsets by as much."]}, "run_times": {"this_property": ["HSE06 single point (6 atoms, 32 k-points): 15 s on 16 vCPUs (Intel Xeon).", "r²SCAN+rVV10 single point with independent-particle optics, 2 runs (6 atoms, 100 k-points): 33 s (1 k-point for the optics, 28 empty bands) and 2.7 min (42 empty bands, k·p interpolation between the k-points) on 4 vCPUs (Intel Xeon).", "Together these used 17 vCPU-minutes."]}}